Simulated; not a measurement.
{"fragment": "H", "formula": "H", "covered_by": "hfac*, 4 in the cell, or 2.2 a nm²", "abbreviations": {"hfac": "hexafluoroacetylacetonate, C5HO2F6"}, "face": "θ-CuAl₂(001)", "about": "Part of a network of reactions for the thermal atomic layer deposition of CuAl2 on itself. The slab was cut from the crystal at rev-vdW-DF2's lattice (a = 6.044, c = 4.870 Å), and is 7.1 Å thick, with its lowest 55% of atoms held and Al outermost. In rev-vdW-DF2 it had the lowest surface energy of 29 endings of 9 low-index faces that aren't polar, each in its smallest cell, at chemical potentials midway between those of the film's equilibria with its two neighbouring solids. In rev-vdW-DF2's tests of this slab with Cl, CO and an adatom, a finer k-mesh than the energies' moved an energy of adsorption by up to 0.07 eV (5.8%), a wider cell (where the site was the same) by 0.02 eV (1.8%), and more held layers by 0.10 eV (8.0%), where the percentages are of those energies' mean size. The film is taken to be this form of the crystal, though it may grow in another, or be amorphous.", "method": "Plane-wave PAW DFT in our DFT code. rev-vdW-DF2 made the structures and vibrations, from starts that learned potentials proposed, and r²SCAN+rVV10, optB88-vdW and RPBE are single points on those structures. optB88-vdW is close kin to rev-vdW-DF2, so their agreement shows little. RPBE has no dispersion, so it binds large fragments too weakly, to the slab and to each other. A star marks what is adsorbed. Energies are electronic, with no zero-point energy unless they say so. PET-MAD ran with D3 dispersion. The slab is Al80Cu30, with its lowest 60 atoms held, in a cell of 1.83 nm² by 25 Å, with a dipole correction. Its k-mesh is 2×2 shifted for structures and 3×3 for energies, which are extrapolated from a Gaussian smearing of 0.2 eV. Each energy had a search for lower electronic states. rev-vdW-DF2's also tested for a magnet, and the other methods have spin only where it found one. In a bond or a structure the slab's atoms are marked (s) and the layer's (l), and z is from the slab's highest atom under the layer alone. Atoms count as bonded within 1.22 times the sum of their covalent radii plus 0.1 Å, and hollows of different stacking aren't told apart. Wavenumbers are with the slab held still, so by the reduced mass the stretch of a bond to one of its atoms is too low, by up to about half where that atom is much the lighter. The layer is held still too, so the stretch of a heavy atom's bond to one of its light atoms can be several times too low. The layer's copies are spectators, and whatever the equation names is added to them. Every structure has that same count, which stay whole on the slab but are arranged anew, and its energy is taken against the layer alone, as its own search arranged it, which needn't be the lowest way. What is added can squeeze the spectators into the rest of a small cell, which can cost more than on a wide face at this coverage. Only a metal atom that is added, bare or in a complex, may bond to spectators, and not if one of its ligands is their like. Any other bond to one counts as another species, and so as another step. Whether such a layer would form, or last at a process's temperature, isn't tested here.", "the_layer_alone_in_rev-vdW-DF2": {"copies_by_their_bonds": {"C to 1 Al; O to 1 Al; O to 2 Al": 2, "C to 1 Al; O to 2 Al (×2)": 2}}, "known_errors": ["Against 9 binding energies of H, O and small molecules on Ru, Rh and Ir, derived from measurements, the mean absolute error was 0.33 eV (29% of the mean size) in rev-vdW-DF2, 0.49 (43%) in r²SCAN+rVV10, 0.33 (29%) in optB88-vdW and 0.29 (25%) in RPBE. In rev-vdW-DF2, all of them were too strong. RPBE's error is mostly that of NH₃ and two alkanes, which it binds too weakly or not at all. In rev-vdW-DF2, 7 differences between them of over 0.2 eV (0.61 on average) were 25% off, and 100% had the right sign. So rev-vdW-DF2 missed our pass mark (0.2 eV and 25%, with differences under 50% off and 85% right in sign). Trends between faces are barely tested. No measured case had a halogen, a precursor or a large ligand, or was on Mo or a compound.", "That check is of clean faces. Among spectators only two values were checked, water's binding among O on Ru and CO's barrier to burning among O on Rh (with 0.44 of a layer, against the measured 0.5), and the mean absolute error was 0.18 eV (20% of the mean size) in rev-vdW-DF2, 0.33 (37%) in r²SCAN+rVV10, 0.18 (21%) in optB88-vdW and 0.27 (30%) in RPBE. These are too few for a pass.", "A lower arrangement may exist. A fragment that is no step's reactant has seldom had such a start.", "Of 161 random states and tops on covered faces, a search twice as long from another seed found one lower by over 0.1 eV for 29 (18%), by 1.12 eV at most, and only a higher one for 25. It found one for 1 of the 2 that had none.", "In 14 random cases with no spin in the narrower cells, VASP's r²SCAN+rVV10 gave the saddles' heights over their two ends within 0.008 eV of this program's on average (1.0% of their mean size), and 0.04 eV at worst."], "search": "The learned potential PET-MAD relaxed 122 starts, and then 64 changes to the lowest. Some were set aside, as it bonded to a spectator (6 starts); a spectator broke up (5 starts). Another learned potential relaxed the lowest again. DFT relaxed 4 of the proposed structures.", "reaction": "0.5 H2(g) → H*", "its_energy_eV": {"covered": {"rev-vdW-DF2": -0.17, "r²SCAN+rVV10": -0.34, "optB88-vdW": -0.18, "RPBE": -0.03, "range": "0.31 eV, 172% of their mean size (0.17 eV without RPBE)", "signs": "too near zero to tell"}, "clean": {"rev-vdW-DF2": -0.09, "r²SCAN+rVV10": -0.07, "optB88-vdW": -0.14, "RPBE": -0.03}}, "rise_from_the_clean_face_eV": {"rev-vdW-DF2": -0.08, "r²SCAN+rVV10": -0.27, "optB88-vdW": -0.04, "RPBE": 0.01, "range": "0.28 eV, of values near zero (0.23 eV without RPBE)", "signs": "too near zero to tell"}, "in_rev-vdW-DF2": {"bonded": "H to 2 Al", "bonded_on_the_clean_face": "H to 1 Al", "bonds_to_the_slab_Å": {"H1–Al(s)": [1.7, 1.73]}, "bader_charge_e": -0.81, "work_function_eV": {"the_layer_alone": 5.09, "with_it": 5.11}, "wavenumbers_cm-1": "640 1113 1505", "to_the_nearest_spectators_Å": ["H1–F(l) 2.35", "H1–F(l) 2.43", "H1–C(l) 3.03"], "structure_Å": "H1 0.00 0.00 0.50; Al(s) -0.45 -1.20 -0.61; Al(s) 0.54 1.52 -0.11; F(l) -2.01 -0.06 1.73; F(l) 1.42 -1.50 1.79; C(l) 0.98 2.66 1.58"}, "notes": ["Some of the clean face's values are from a cell of another width."], "run_times": ["a search for a fragment's layers with the learned potential PET-MAD (208 atoms): 3,384 s on 16 vCPUs (AMD EPYC).", "anneals by molecular dynamics, and relaxations with a learned potential, and not DFT (166 atoms): 98 s on one shared H100.", "relaxations with a learned potential, and not DFT, 2 runs (166 to 167 atoms): 2 to 3 s each on one shared H100.", "rev-vdW-DF2 relaxation of a slab in our DFT code, 9 runs (166 to 167 atoms): 114 to 422 s each on 16 vCPUs (AMD EPYC, Intel Xeon).", "rev-vdW-DF2 single point on a slab in our DFT code, with a search for lower electronic states, 5 runs (166 to 167 atoms): 74 to 1,043 s each on 16 vCPUs (AMD EPYC, Intel Xeon).", "a search for a fragment's poses with the learned potential PET-MAD (111 atoms): 78 s on 16 vCPUs (AMD EPYC).", "a search for a fragment's poses among spectators with the learned potential PET-MAD (167 atoms): 1,115 s on 16 vCPUs (Intel Xeon).", "r²SCAN+rVV10 single point on a slab in our DFT code, with a search for lower electronic states, 3 runs (166 to 167 atoms): 318 to 557 s each on 16 vCPUs (AMD EPYC, Intel Xeon).", "optB88-vdW single point on a slab in our DFT code, with a search for lower electronic states, 3 runs (166 to 167 atoms): 88 to 366 s each on 16 vCPUs (AMD EPYC, Intel Xeon).", "RPBE single point on a slab in our DFT code, with a search for lower electronic states, 3 runs (166 to 167 atoms): 89 to 111 s each on 16 vCPUs (AMD EPYC, Intel Xeon).", "rev-vdW-DF2 force constants of an adsorbate by finite differences in our DFT code (167 atoms): 255 s on 16 vCPUs (Intel Xeon)."]}